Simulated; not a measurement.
{"material": "amorphous As₄₀S₃₅Te₂₅", "family": "infrared chalcogenide glasses", "design": {"base": "As", "second": "Te", "second_percent": 25, "third": "S", "third_percent": 35, "fourth": null, "fourth_percent": 0}, "nominal_atomic_percent": {"As": 40.0, "S": 35.0, "Te": 25.0}, "method": "One cell of this glass, which learned potentials quenched from the melt and DFT then relaxed. One cell's values scatter about the glass's. The melts were cooled under a load, which was chosen to bring six trial glasses near their measured densities. So fast a quench leaves more disorder than a real glass has, and the composition may really crystallise or unmix. VASP then calculated the cells in r²SCAN+rVV10 at one k-point, without spin. A cell counts as relaxed if no force is over 0.15 eV/Å. A learned potential proposes how the ions follow a strain or a field, and directions in which it slides are pinned. That can leave one cell's modulus a fifth too high. The moduli are Voigt's averages, an upper bound. Neighbours are counted within 0.4 Å of the sum of their covalent radii but not across four-membered rings, and their means are over the atoms. The mean bond length averages each kind of bond's median. The formation energy is from the elements' crystals and molecules, whose runs had their own cutoff and k-meshes, with no correction. The electrons' responses are plain r²SCAN's. The spectrum is of independent electrons on a finer mesh, with the empty bands raised by HSE06's shift. Tauc's line is fitted where α is 100,000 to 400,000 per cm. The index is at 1550 nm, from that spectrum alone. The index leaves out the defects' absorption, below the Tauc gap or under 0.25 eV in r²SCAN. A nearly gapless cell's index can be a fifth from the others'.", "check_against_measurements": {"summary": "Against measurements on chalcogenide films and glasses, this method's mean error, and its root-mean-square error in a change, were: density 3% low and 4% (32 cases, and 1 with no value); Young's modulus 14% low and 20% (32 cases); index 7% high and 11% (18 cases); dielectric constant κ 4% high and 24% (8 cases, and 2 with no value); Tauc gap 22% low and 29% (27 cases). Over amorphous materials of all sorts, they were 1% high and 2% for 50 bond lengths, and 1% high and 13% for 53 coordination numbers. Between like materials the Tauc gap did no better than predicting no change. There were too few cases to judge dielectric constant κ. No formation energy or thermal conductivity was compared.", "properties": {"density": {"bar": "met", "least_change_taken_as_resolved": "10%"}, "Young's modulus": {"bar": "missed, with an error in a change of 20%, against a bar of 13% and 44% for predicting no change", "least_change_taken_as_resolved": "22%"}, "refractive index": {"bar": "missed, with an error in a change of 11%, against a bar of 3.5% and 22% for predicting no change", "least_change_taken_as_resolved": "13%"}, "mean bond length": {"bar": "missed, with an error in a change of 2.7% among films, against a bar of 2% and 22% for predicting no change", "least_change_taken_as_resolved": "4%"}, "mean coordination number": {"bar": "missed, with an error in a change of 13% (15% among films), against a bar of 10% and 69% for predicting no change", "least_change_taken_as_resolved": "17%"}}, "failed": {"Tauc gap, between like materials": "an error in a change of 29%, against a bar of 9% and 24% for predicting no change"}}, "atoms_in_the_cell": {"As": 40, "S": 35, "Te": 25}, "density_g_per_cm3": 4.174, "youngs_modulus_gpa": 14.146, "mean_coordination": 2.42, "mean_bond_length_angstrom": 2.438, "formation_energy_ev_per_atom": 0.001, "static_dielectric_constant": 15.849, "refractive_index": 3.207, "tauc_gap_ev": 1.088, "bulk_modulus_gpa": 14.354, "shear_modulus_gpa": 5.295, "electronic_dielectric_constant": 9.744, "hse06_gap_between_levels_at_gamma_ev": 1.218, "failures": [], "structure_from_the_learned_potential": {"cubic_cell_side_angstrom": 14.166, "positions_angstrom": {"As": [[12.558, 2.013, 6.072], [1.149, 7.535, 2.197], [0.01, 10.58, 3.637], [10.481, 13.745, 0.226], [3.389, 4.004, 7.058], [12.465, 5.941, 7.865], [9.682, 10.341, 11.717], [10.491, 3.278, 9.891], [3.284, 5.883, 12.629], [5.093, 4.638, 13.915], [9.225, 8.848, 0.494], [2.827, 6.989, 5.534], [1.094, 11.363, 12.605], [4.875, 1.972, 4.018], [5.455, 0.172, 2.37], [6.221, 9.462, 1.966], [9.052, 2.867, 11.894], [6.39, 10.706, 12.642], [3.091, 12.054, 8.442], [8.964, 14.127, 9.542], [11.261, 7.389, 0.618], [7.425, 0.405, 6.391], [3.529, 7.149, 1.439], [0.549, 12.225, 8.408], [1.72, 13.572, 11.62], [8.631, 1.865, 2.478], [5.431, 4.113, 10.09], [13.653, 12.46, 14.162], [10.301, 4.934, 6.865], [0.245, 8.111, 13.091], [13.85, 4.938, 4.94], [5.97, 11.671, 4.651], [6.387, 10.966, 10.116], [1.809, 3.051, 0.437], [8.626, 4.097, 8.442], [12.155, 13.175, 2.901], [11.009, 3.924, 0.611], [12.221, 7.875, 4.928], [0.257, 0.484, 13.361], [3.555, 8.969, 9.347]], "S": [[11.243, 9.287, 3.492], [10.526, 3.223, 5.536], [2.512, 6.075, 7.548], [12.202, 8.677, 13.192], [10.939, 2.4, 13.085], [7.22, 1.054, 8.567], [12.0, 0.773, 1.462], [3.318, 10.972, 10.445], [10.77, 1.206, 9.07], [1.941, 0.805, 0.686], [10.439, 5.696, 13.495], [5.799, 8.866, 9.562], [7.108, 9.763, 4.013], [7.116, 13.129, 3.349], [5.548, 4.716, 6.859], [0.163, 8.894, 5.094], [3.639, 3.092, 9.117], [4.233, 8.769, 2.845], [12.607, 6.16, 3.445], [3.717, 8.02, 13.52], [6.893, 1.298, 1.089], [8.44, 0.722, 11.602], [0.123, 13.764, 10.013], [8.352, 11.787, 12.866], [4.713, 6.103, 10.88], [0.657, 9.681, 1.586], [0.345, 6.387, 0.389], [13.529, 2.843, 4.151], [8.598, 10.454, 9.739], [8.677, 8.445, 12.49], [11.858, 12.788, 12.819], [3.904, 3.446, 1.217], [10.469, 12.099, 1.814], [3.241, 10.086, 7.345], [8.902, 3.879, 1.465]], "Te": [[11.829, 11.866, 6.771], [9.034, 6.515, 5.193], [7.505, 7.191, 1.577], [9.838, 10.685, 5.216], [10.77, 0.082, 4.85], [11.379, 6.571, 10.23], [1.336, 0.123, 4.196], [2.309, 11.729, 4.368], [11.896, 9.516, 8.492], [8.891, 8.404, 7.167], [0.29, 6.579, 10.84], [7.428, 11.867, 6.854], [4.809, 0.441, 6.143], [2.042, 3.052, 11.941], [13.622, 4.167, 11.929], [0.063, 9.958, 9.919], [3.01, 11.517, 0.328], [2.144, 4.955, 3.975], [5.392, 6.498, 5.165], [13.619, 3.641, 8.156], [7.232, 3.013, 4.435], [5.278, 2.603, 12.254], [8.502, 6.419, 9.587], [1.017, 0.651, 6.888], [5.014, 12.889, 13.195]]}}, "structure_relaxed_by_dft": {"cubic_cell_side_angstrom": 14.274, "positions_angstrom": {"As": [[12.791, 2.067, 6.079], [1.144, 7.596, 2.15], [14.242, 10.694, 3.522], [10.581, 13.916, 0.193], [3.612, 4.075, 7.128], [12.473, 5.932, 7.898], [9.655, 10.468, 11.884], [10.679, 3.087, 9.779], [3.285, 5.936, 12.718], [5.121, 4.78, 14.084], [9.354, 8.896, 0.513], [2.85, 7.107, 5.712], [1.041, 11.464, 12.765], [4.872, 1.898, 4.052], [5.484, 0.002, 2.481], [6.323, 9.528, 2.073], [9.333, 2.845, 11.874], [6.339, 10.855, 12.769], [2.989, 12.327, 8.785], [8.943, 14.166, 9.634], [11.343, 7.354, 0.572], [7.397, 0.414, 6.528], [3.561, 7.23, 1.387], [0.43, 12.312, 8.639], [1.633, 13.679, 11.727], [8.605, 1.755, 2.447], [5.53, 4.24, 10.187], [13.77, 12.601, 0.093], [10.386, 4.924, 6.865], [0.226, 8.155, 13.177], [13.894, 5.07, 4.918], [6.016, 11.738, 4.797], [6.405, 11.058, 10.235], [1.874, 3.079, 0.474], [8.751, 4.0, 8.463], [12.084, 13.26, 2.94], [11.031, 3.872, 0.597], [12.362, 7.971, 4.932], [0.304, 0.514, 13.559], [3.554, 9.159, 9.32]], "S": [[11.258, 9.368, 3.597], [10.666, 3.238, 5.539], [2.693, 6.131, 7.697], [12.243, 8.581, 13.174], [11.204, 2.402, 13.126], [7.195, 1.038, 8.727], [12.033, 0.814, 1.538], [3.33, 11.029, 10.633], [10.784, 0.993, 8.976], [2.083, 0.821, 0.676], [10.372, 5.677, 13.645], [5.774, 8.957, 9.662], [7.132, 9.808, 4.163], [7.195, 13.243, 3.569], [5.722, 4.895, 6.871], [0.174, 9.032, 5.002], [3.81, 3.127, 9.166], [4.295, 8.802, 2.844], [12.704, 6.272, 3.384], [3.686, 8.132, 13.595], [6.857, 1.116, 1.117], [8.687, 0.683, 11.716], [14.232, 13.869, 10.195], [8.321, 11.93, 12.995], [4.699, 6.185, 10.958], [0.647, 9.723, 1.493], [0.347, 6.411, 0.339], [13.673, 2.964, 4.135], [8.606, 10.491, 9.884], [8.674, 8.548, 12.639], [12.017, 12.957, 12.959], [3.968, 3.536, 1.274], [10.463, 12.222, 1.734], [3.361, 10.515, 7.457], [8.856, 3.659, 1.222]], "Te": [[12.019, 11.919, 6.851], [9.041, 6.567, 5.311], [7.639, 7.279, 1.647], [9.922, 10.847, 5.341], [10.739, 14.166, 4.993], [11.492, 6.422, 10.331], [1.43, 0.199, 4.124], [2.235, 11.847, 4.282], [12.028, 9.424, 8.362], [9.002, 8.547, 7.162], [0.432, 6.713, 10.853], [7.488, 11.961, 6.982], [4.787, 0.43, 6.245], [2.128, 3.076, 12.097], [13.881, 4.241, 11.836], [14.122, 10.12, 10.089], [3.013, 11.682, 0.287], [2.143, 5.12, 4.114], [5.373, 6.522, 5.073], [13.806, 3.618, 8.04], [7.23, 2.986, 4.391], [5.553, 2.79, 12.373], [8.669, 6.21, 9.804], [1.068, 0.677, 6.829], [4.956, 13.063, 13.164]]}}, "run_times": ["melt and quench on a learned NEP in LAMMPS, and an anneal on PET-MAD-S 1.6, 6 runs (100 atoms): 1,160 to 1,302 s each on 4 vCPUs (AMD EPYC).", "r²SCAN+rVV10 relaxation in VASP, 6 runs (100 atoms): 814 to 1,903 s each on 16 vCPUs (AMD EPYC).", "r²SCAN response to a field in VASP, 2 runs (100 atoms): 1,685 to 3,442 s each on 16 vCPUs (AMD EPYC).", "r²SCAN+rVV10 force constants in VASP, 2 runs (100 atoms): 477 to 671 s each on 16 vCPUs (Intel Xeon).", "r²SCAN+rVV10 elastic constants in VASP, 5 runs (100 atoms): 698 to 1,720 s each on 16 vCPUs (AMD EPYC, Intel Xeon).", "HSE06 levels in VASP, 4 runs (100 atoms): 118 to 469 s each on 16 vCPUs (AMD EPYC, Intel Xeon).", "r²SCAN optical spectrum in VASP, 4 runs (100 atoms): 388 to 653 s each on 16 vCPUs (Intel Xeon).", "r²SCAN response to a field in VASP, with no result, 2 runs: 72 to 79 s each on 16 vCPUs (AMD EPYC)."]}